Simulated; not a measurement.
{"formula": "AuRu(PO4)2", "space_group": "P-1", "property": "Mössbauer parameters", "of": {"nucleus": "99Ru"}, "method": {"name": "r²SCAN", "program": "dft", "known_error": "In our tests its isomer shifts missed 11 measured ones by 0.06 mm/s on average, of a range of 1.9."}, "notes": ["The parameters are for atoms at rest. Velocities are for the γ ray of 89.4 keV. The coupling is eQVzz, for the excited level's tabulated quadrupole moment Q of +231 mb (Stone, IAEA, INDC(NDS)-0833, 2021).", "The hyperfine field rests on the calculated magnetic order, leaves out its orbital and dipolar parts, which can be as large, and isn't given as a value. In our tests on two oxides, with parallel spins, it was 0.9 and 2.9 times the measured one.", "The isomer shift is against Ru metal, from the density at the nucleus by a straight line that is fitted to the measured shifts of 11 sites. Four of those are complex ions, which we calculated in salts of our own choice. We haven't compared this nucleus's calculated couplings with measured ones.", "Spin–orbit coupling is left out, which can move the gradients at and beside Au. In our tests it moved some heavy elements' by next to nothing, and Bi's in Bi₂Se₃ by over half.", "The gradients are those of the magnetic state, whose order, uneven filling of the orbitals or slight distortion can give a site a gradient or an asymmetry that the structure's symmetry forbids.", "The gradient at Ru depends on how its open d shell is filled, which spin–orbit coupling, left out here, can change. In our tests on four salts of Fe with nearly degenerate d orbitals, the splittings were mostly 1.6 to 3 times too large.", "Where the asymmetry is near 1, the signs and Vzz's axis say little.", "The remaining notes are on the crystal's structure and ground state.", "The magnetic orders were compared without spin–orbit coupling, which is strong on Ru, and can change which is lowest.", "r²SCAN can choose the wrong magnetic order, or give one to a crystal that really has none."], "caution": "The crystal's structure or ground state is in some doubt; see the notes after the results.", "structure": {"cell": {"a": 4.694, "b": 4.998, "c": 7.328, "alpha": 81.32, "beta": 87, "gamma": 64.5}, "sites": [["Au", "1a", 0, 0, 0], ["Ru", "1b", 0, 0, 0.5], ["P", "2i", 0.3524, 0.3135, 0.712], ["O", "2i", 0.2253, 0.2243, 0.5542], ["O", "2i", 0.2278, 0.2586, 0.9016], ["O", "2i", 0.2771, 0.8756, 0.2825], ["O", "2i", 0.2886, 0.6448, 0.6674]], "relaxed_in": "r²SCAN", "starting_structure": "a calculated one from the Alexandria database"}, "values": {"sites": {"Ru": {"isomer_shift_mm_per_s": -0.28, "quadrupole_coupling_mm_per_s": 1.16, "Vzz_1e21_V_per_m2": 15.0, "asymmetry": 0.83, "Vzz_axis": "at 38° to its shortest bond (to O)", "contact_hyperfine_field_T": null}}}, "ground_state": {"method": "r²SCAN", "program": "dft", "energy_above_hull_meV_per_atom": 60, "magnetic_order": "antiferromagnetic"}, "notes_on_the_results": {"notes": ["At Ru the calculation gives a contact hyperfine field of size 38.8 T.", "By Löwdin's projections, Ru's d orbitals hold 6.05 electrons, and dxy + dx²−y² − (dxz + dyz)/2 − dz² is +0.49, with z along the axis of Vzz. These counts move charge from anions to cations, so they compare only between sites with like neighbours, and to about 0.03 electron. A positive imbalance makes Vzz more positive, but uneven p orbitals, which aren't counted, often outweigh it.", "The remaining notes are on the crystal's structure and ground state.", "The crystal's relaxation began in space group C2/m with 12 atoms in the primitive cell, and didn't keep that symmetry.", "Against the structure on which the magnetic orders were first compared, the lowest one's relaxation strains the crystal by up to 7.1% and shifts atoms by up to 0.40 Å.", "Without a U, the gap in r²SCAN of a compound with moments on an open d shell can be several times too narrow."]}, "run_times": {"this_property": ["r²SCAN single point with electric field gradients (24 atoms, 294 k-points, spin-polarised): 70 s on 16 vCPUs (AMD EPYC).", "r²SCAN single point (24 atoms, 294 k-points, spin-polarised): 70 s on 16 vCPUs (AMD EPYC).", "Together these used 37 vCPU-minutes."]}}